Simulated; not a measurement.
{"formula": "Mg3HgTe4", "space_group": "P-43m", "property": "point defect", "of": {"defect": "F on Te's site"}, "method": {"name": "r²SCAN+rVV10 supercell at one k-point, searched from several starting structures in PBEsol, corrected for its size, and set against HSE06's band edges", "program": "VASP 6.6.1, with our DFT code for the band edges and the permittivity, and pydefect 0.10.1 for the correction", "known_error": "Twenty donors' levels were 0.15 eV from measured ones on average, but the seven deeper than 0.1 eV were 0.4 off and the worst 1.4; formation energies were 0.5 eV off for Schottky and Frenkel pairs, nearly all in halides, and a like calculation of neutral oxygen vacancies was 0.8 eV off."}, "notes": ["Charges from +1 to −1 were calculated, in a supercell of 48 atoms whose images lie 11.2 Å apart. There, at one mean-value k-point, away from Γ, VASP relaxed 13 defect structures with PBEsol, and then, with r²SCAN+rVV10, the best at each charge that the defect held. A relaxation stops, often at its first step in the second functional, once it is predicted to gain under 4 meV more in the first or 8 meV in the second, and that gain is counted. One that runs out of steps may have up to 50 meV left. The size correction (after Kumagai and Oba) uses a static permittivity of 10.0.", "F₂ is taken as no richer than at 1000 K and 1 bar, and all else is at 0 K.", "Only the nearest neighbours are listed, so longer bonds may be left out.", "The remaining notes are on the crystal's structure and ground state.", "The gap in r²SCAN+rVV10 is typically 20 to 30% too narrow, by our tests.", "With spin–orbit coupling a gap in r²SCAN+rVV10 is usually too narrow, so it needn't be nearer the real one than the gap without."], "values": {"host_band_gap_eV": 1.99, "stable_charges": [1, -1], "transition_levels": [{"charges": "+1/-1", "above_valence_band_eV": 1.28, "below_conduction_band_eV": 0.7}], "formation_energy_with_fermi_level_at_valence_band_top_eV": {"+1": 0.62, "0": 2.41, "-1": 3.18}, "formation_energy_with_fermi_level_in_mid_gap_eV": 1.61, "growth_for_these_energies": {"favours_the_defect": "most", "chemical_potentials_from_elements_at_0_K_eV": {"F": -4.94, "Te": -0.32}, "in_equilibrium_with": ["the phases into which the crystal would decompose, in its place", "elemental Hg", "solid HgTe from the Materials Project", "solid MgTe from the Materials Project", "solid MgF₂ from the Materials Project"]}}, "structure": {"cell": {"a": 6.459}, "sites": [["Mg", "3c", 0, 0.5, 0.5], ["Hg", "1a", 0, 0, 0], ["Te", "4e", 0.2538, 0.2538, 0.2538]], "relaxed_in": "r²SCAN+rVV10", "starting_structure": "a calculated one, made by putting other elements into a structure from the Materials Project or the Crystallography Open Database and relaxing it with the learned potential PET-OMat"}, "ground_state": {"method": "r²SCAN+rVV10", "program": "our DFT code", "energy_above_hull_meV_per_atom": 10, "magnetic_order": "none"}, "notes_on_the_results": {"notes": ["Aligned by the mean electrostatic potential, HSE06's valence-band top lies 0.25 eV below r²SCAN+rVV10's, and its conduction-band bottom 0.18 eV above r²SCAN+rVV10's, whose gap is 1.55 eV with the supercell's settings. These values leave out spin–orbit coupling, which narrows the ground state's gap by 0.24 eV. Unless it is said below, a deep level stays put while those edges move, so its depth changes by that edge's shift.", "The level (+1/−1) takes more than one electron at once (negative U), and there the charge 0 lies 0.51 eV higher.", "At a charge of +1, it has 2 Mg at 1.91 Å, where Te had 3 Mg at 2.78 Å and 1 Hg at 2.84 Å (of which 1 Mg is now 4.30 Å away and 1 Hg is now 4.36 Å away), and lies 1.1 Å off the site, and one Mg atom has moved 0.8 Å away from the defect's site. At a charge of −1, it has 2 Mg at 1.90 Å, where Te had 3 Mg at 2.78 Å and 1 Hg at 2.84 Å (of which 1 Mg is now 3.88 Å away and 1 Hg is now 3.16 Å away), and lies 1.5 Å off the site, and one Hg atom has moved 1.6 Å towards the defect's site.", "These energies put the crystal 10 meV per atom above its competing phases of other formulas, which is within the functional's error, so it is taken as level with them, which narrows the chemical potentials' range or fixes them."]}, "run_times": {"this_property": ["Our DFT code, r²SCAN single point, 2 runs (8 atoms): 6 s (128 k-points) and 9 s (32 k-points) on 4 vCPUs (AMD EPYC).", "Our DFT code, r²SCAN single point with band energies, 3 runs (8 atoms): from 5 s (32 k-points, bands at 4 k-points) to 6 s (5×5×5 k-mesh, bands at 4 k-points) on 4 vCPUs, summing to 17 s.", "Our DFT code, HSE06 single point (8 atoms, 32 k-points): 12 s on 16 vCPUs (AMD EPYC).", "Our DFT code, r²SCAN DFPT Γ-point phonons, permittivity and Born charges with their ground state (8 atoms, 54 k-points, further k-points of its own for the field's response): 3.1 min on 4 vCPUs (Intel Xeon Platinum 8488C).", "pydefect, finite-size charge corrections, 14 runs: 2 to 3 s each on 4 vCPUs (AMD EPYC), summing to 38 s.", "Its runs, timed or not, include those on the perfect crystal, and any on an element, but not those behind its hull of competing phases."]}}